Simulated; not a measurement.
{"formula": "LaPdPtGa2", "space_group": "P4/nmm", "property": "electric field gradients and quadrupole couplings", "method": {"name": "r²SCAN", "program": "dft", "known_error": "In our tests on 74 crystals, 83 quadrupole couplings of various elements lay typically 10% from the measured ones, and within 25% four times in five, though small ones can be far off."}, "notes": ["Spin–orbit coupling is left out, which can move the gradients at and beside Pt. In our tests it moved some heavy elements' by next to nothing, and Bi's in Bi₂Se₃ by over half."], "caution": "Some of these results are doubtful; see the notes after them.", "values": {"sites": null}, "structure": {"origin_choice": 2, "cell": {"a": 4.422, "c": 10.011}, "sites": [["La", "2c", 0.25, 0.25, 0.2532], ["Pd", "2a", 0.75, 0.25, 0], ["Pt", "2c", 0.25, 0.25, 0.6299], ["Ga", "2b", 0.75, 0.25, 0.5], ["Ga", "2c", 0.25, 0.25, 0.8784]], "relaxed_in": "r²SCAN", "starting_structure": "a calculated one from the Open Quantum Materials Database"}, "ground_state": {"method": "r²SCAN", "program": "dft", "energy_above_hull_meV_per_atom": 0, "magnetic_order": "none"}, "notes_on_the_results": {"notes": ["The gradients are for atoms at rest. Vzz is the tensor's principal value of largest size, in 10²¹ V/m², and η its asymmetry. A site's number counts its element's sites in the structure's order. None is given as a value, since a gradient at Pt didn't settle.", "The gradient at Pt didn't settle, since its Vzz of about −1.75 changes by 0.48 on a coarser mesh of k-points.", "Vzz at other sites: La +4.13, Pd +9.09, Ga1 −1.83, Ga2 −3.76.", "At another element's site that isn't called unsure, a coarser mesh of k-points may change the gradient by up to a quarter, or by 0.04 × 10²¹ V/m² where it is small."]}, "run_times": {"this_property": ["r²SCAN single point with electric field gradients (10 atoms, 2,028 k-points, 800 eV cutoff): 67 s on 16 vCPUs (AMD EPYC).", "r²SCAN single point with electric field gradients (10 atoms, 968 k-points, 800 eV cutoff): 2.1 min on 4 vCPUs (AMD EPYC).", "Together these used 26 vCPU-minutes."]}}